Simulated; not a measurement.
{"formula": "Bi2CoPd3O8", "space_group": "P-1", "property": "plasma frequency and Fermi velocity", "method": {"name": "r²SCAN+U (U = 2.3 eV on Co)", "program": "The DFT code and BoltzTraP2 26.3.1", "known_error": "In our tests on 28 metals, its plasma frequencies missed the measured ones by 13% in the median and were mostly too high, most of all in the magnets Fe and FeSn, at 1.7 and 2.6 times the measured."}, "notes": ["BoltzTraP2 interpolated the bands from 5002 irreducible k-points. The sums over the Fermi surface are at 300 K, without spin–orbit coupling. The plasma frequency is Drude's, unscreened. All electrons are taken to have one mean free path λ, which isn't calculated. Correlations that make electrons heavier are left out."], "caution": "Some of these results are doubtful; see the notes after them.", "values": {"plasma_frequency_eV": 2.39, "rms_fermi_velocity_1e5_m_per_s": 3.5, "resistivity_times_mean_free_path_1e-16_ohm_m2": 42.9, "lowest_plasma_frequency_eV": 0.57, "highest_plasma_frequency_eV": 4.02, "resistivity_times_mean_free_path_along_best_axis_1e-16_ohm_m2": 17.2, "resistivity_times_mean_free_path_along_worst_axis_1e-16_ohm_m2": 206}, "structure": {"cell": {"a": 5.433, "b": 5.915, "c": 6.503, "alpha": 114.77, "beta": 96.78, "gamma": 109.14}, "sites": [["Bi", "2i", 0.3623, 0.7546, 0.6592], ["Co", "1a", 0, 0, 0], ["Pd", "1b", 0, 0, 0.5], ["Pd", "1c", 0, 0.5, 0], ["Pd", "1e", 0.5, 0.5, 0], ["O", "2i", 0.0213, 0.3534, 0.231], ["O", "2i", 0.1376, 0.903, 0.2199], ["O", "2i", 0.3405, 0.358, 0.6514], ["O", "2i", 0.3644, 0.1445, 0.9942]], "relaxed_in": "r²SCAN+U (U = 2.3 eV on Co)", "starting_structure": "a guess, made by putting other elements into another crystal's structure, and relaxing or resizing it with learned potentials"}, "ground_state": {"method": "r²SCAN+U", "program": "dft", "energy_above_hull_meV_per_atom": 0, "magnetic_order": "none"}, "notes_on_the_results": {"notes": ["The plasma frequency is 4.02 eV along a, 0.77 at 15° from [01−1] and 0.57 at 20° from the normal to the ab plane, with a root mean square of 2.39. On their own k-mesh, these sums have 0.22 states per eV and atom at the Fermi level.", "The resistivity times λ is 17.2 × 10⁻¹⁶ Ω m² at 3° from a, 143 at 20° from [01−1] and 206 at 15° from the normal to the ab plane, with a harmonic mean of 42.9.", "Its free electrons move almost only along one direction. Such a metal often opens a gap by a Peierls distortion, which needs a larger cell or less symmetry than the relaxation allows.", "The remaining notes are on the crystal's structure and ground state.", "The ground state's Fermi level lies about 0.8 eV below a gap of about 0.5 eV, with 1 hole between them for every 14 atoms.", "The crystal comes out as a metal with its U, which suits insulators: a U favours moments, and an order of charges or orbitals that would open a gap can be missed."]}, "run_times": {"this_property": ["r²SCAN+U single point with band energies, 11 runs (14 atoms, 576 k-points): from 28 s (bands at 221 k-points) to 53 s (bands at 1,251 k-points) on 16 vCPUs (AMD EPYC), summing to 7.8 min.", "BoltzTraP2, band interpolation and Boltzmann transport, 3 runs (14 atoms, 3 bands): from 4 s (221 irreducible k-points) to 21 s (1,768 irreducible k-points) on 4 vCPUs (AMD EPYC), summing to 30 s.", "BoltzTraP2, band interpolation and Boltzmann transport (14 atoms, 3 bands, 5,002 irreducible k-points): 49 s on 32 vCPUs (AMD EPYC).", "Together these used 2.5 vCPU-hours."]}}